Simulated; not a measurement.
{"formula": "SrSiO3", "space_group": "Pm-3m", "property": "elastic stiffness", "method": {"name": "r²SCAN, from the stresses under strains of about 1% with the atoms relaxed, at 0 K", "program": "dft", "known_error": "In our tests of r²SCAN on semiconductors and insulators without moments, the bulk modulus was typically 6% from the measured one (167 crystals), and the shear modulus 4%, mostly too high (57)."}, "notes": ["The constants are the independent ones, in Voigt's notation.", "The first three moduli are a polycrystal's, as Hill's means of Reuss's and Voigt's bounds, and they give the sound speeds and the Debye temperature. The hydrostatic bulk modulus is a single crystal's, in the limit of zero pressure. The minimum conductivity is Cahill's estimate of what vibrations alone would carry in the same solid fully disordered, at high temperature, and isn't the crystal's.", "An elastically stable crystal can still have unstable vibrations.", "The remaining notes are on the crystal's structure and ground state.", "The gap in r²SCAN is typically 20 to 30% too narrow, by our tests."], "caution": "The crystal's structure or ground state is in some doubt; see the notes after the results.", "values": {"bulk_modulus_GPa": 229, "shear_modulus_GPa": 164, "young_modulus_GPa": 397, "poisson_ratio": 0.21, "elastically_stable": true, "elastic_constants_GPa": {"C11": 354, "C12": 167, "C44": 239}, "density_g_per_cm3": 5.55, "hydrostatic_bulk_modulus_GPa": 229, "bulk_modulus_bounds_GPa": [229, 229], "shear_modulus_bounds_GPa": [147, 180], "universal_anisotropy_index": 1.1, "bulk_over_shear_modulus": 1.4, "young_moduli_along_x_y_z_GPa": [247, 247, 247], "linear_compressibilities_along_x_y_z_per_TPa": [1.45, 1.45, 1.45], "longitudinal_sound_speed_km_per_s": 8.98, "transverse_sound_speed_km_per_s": 5.43, "mean_sound_speed_km_per_s": 6.0, "debye_temperature_K": 835, "minimum_lattice_thermal_conductivity_W_per_m_K": 2.4}, "measured": ["Measured: bulk modulus 211 GPa (diamond-anvil cell P-V data).", "Measured on SrSiO3 (monoclinic, C2/c): density 3.65 g/cm³.", "Measured on SrSiO3 (hexagonal Sr3Si3O9): density 3.65 g/cm³ (single crystal)."], "structure": {"cell": {"a": 3.658}, "sites": [["Sr", "1a", 0, 0, 0], ["Si", "1b", 0.5, 0.5, 0.5], ["O", "3c", 0, 0.5, 0.5]], "relaxed_in": "r²SCAN", "starting_structure": "a guess, made by putting other elements into a known structure and scaling its cell"}, "ground_state": {"method": "r²SCAN", "program": "dft", "energy_above_hull_meV_per_atom": 278, "magnetic_order": "none"}, "notes_on_the_results": {"notes": ["The remaining notes are on the crystal's structure and ground state.", "The crystal's relaxation began in space group Pnma with 20 atoms in the primitive cell, and ended within 0.03 Å of the higher symmetry of space group Pm-3m.", "The crystal lies 278 meV per atom above another structure of this formula, a measured one (COD 2006166) in space group C2/c."]}, "run_times": {"this_property": ["r²SCAN relaxation in a fixed cell for the elastic constants, 2 runs (5 atoms, 500 k-points, 1 step): 4 to 10 s each on 4 vCPUs (AMD EPYC)."]}}